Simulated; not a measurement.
{"formula": "C12H20N4O12P4", "space_group": "P-1", "property": "effective masses", "method": {"name": "r²SCAN+rVV10 without spin–orbit coupling or phonons, as the bare bands' conductivity masses, averaged over each edge's carriers at 300 K", "program": "The DFT code and BoltzTraP2 26.3.1"}, "notes": ["A carrier's mass is the harmonic mean over directions.", "The distance to the next band is the least at one k-point, among the states within 0.1 eV of the edge.", "A density-of-states mass gives the effective density of states at 300 K, and can lie under the conductivity mass where a band isn't parabolic.", "Values are capped at 50 mₑ. A heavier mass is only rough, and the interpolation's noise can make it far too light.", "Coordinates of k are in the reciprocal axes of the conventional cell.", "The remaining notes are on the crystal's structure and ground state.", "In a crystal of molecules, the gap in r²SCAN+rVV10 was typically 35 to 45% narrower than by G₀W₀ in our tests."], "caution": "Some of these results are doubtful; see the notes after them.", "values": {"electron_mass_mₑ": 11, "electron_masses_by_direction_mₑ": {"along b": 4.5, "at 18° from [111]": 33, "at 8° from [10−1]": "over 50"}, "electron_density_of_states_mass_mₑ": 10, "effective_density_of_conduction_states_at_300_K_per_cm3": 8e+20, "conduction_bottom_at": "zone-boundary point k = (0, 0, 0.5)", "distance_to_the_next_conduction_band_eV": 0.09, "hole_mass_mₑ": 24, "hole_masses_by_direction_mₑ": {"at 12° from b": 12, "at 20° from the normal to the bc plane": 25, "at 2° from the normal to the ab plane": "over 50"}, "hole_density_of_states_mass_mₑ": 16, "effective_density_of_valence_states_at_300_K_per_cm3": 1.6e+21, "valence_top_at": "zone-boundary point k = (0, 0.5, −0.5)", "distance_to_the_next_valence_band_eV": 0.0}, "structure": {"cell": {"a": 7.765, "b": 8.232, "c": 9.36, "alpha": 114.59, "beta": 98.25, "gamma": 107.89}, "sites": [["C", "2i", 0.0025, 0.2883, 0.4639], ["C", "2i", 0.0904, 0.8257, 0.3554], ["C", "2i", 0.0949, 0.2075, 0.7153], ["C", "2i", 0.1454, 0.1673, 0.8544], ["C", "2i", 0.1899, 0.3255, 0.5298], ["C", "2i", 0.2358, 0.2833, 0.6555], ["H", "2i", 0.0452, 0.6868, 0.6368], ["H", "2i", 0.0225, 0.0593, 0.8553], ["H", "2i", 0.1035, 0.3722, 0.0561], ["H", "2i", 0.2112, 0.8877, 0.3207], ["H", "2i", 0.2593, 0.1162, 0.8443], ["H", "2i", 0.2989, 0.3354, 0.1079], ["H", "2i", 0.2768, 0.8192, 0.5322], ["H", "2i", 0.2972, 0.3825, 0.481], ["H", "2i", 0.3013, 0.4713, 0.0125], ["H", "2i", 0.3818, 0.3081, 0.7068], ["P", "2i", 0.2844, 0.7609, 0.953], ["P", "2i", 0.4616, 0.1578, 0.2416], ["O", "2i", 0.08, 0.6263, 0.8661], ["O", "2i", 0.2879, 0.9631, 0.0915], ["O", "2i", 0.3602, 0.8341, 0.8288], ["O", "2i", 0.4094, 0.3238, 0.2643], ["O", "2i", 0.4195, 0.6993, 0.0242], ["O", "2i", 0.4921, 0.8755, 0.6154], ["N", "2i", 0.1314, 0.7863, 0.4779], ["N", "2i", 0.2174, 0.3491, 0.0172]], "relaxed_in": "r²SCAN+rVV10", "starting_structure": "a measured one from the Crystallography Open Database"}, "ground_state": {"method": "r²SCAN+rVV10", "program": "dft", "energy_above_hull_meV_per_atom": 126, "magnetic_order": "none"}, "notes_on_the_results": {"notes": ["Electrons, whose edge lies at the zone-boundary point k = (0, 0, 0.5): 4.48 mₑ along b, 32.7 at 18° from [111] and 130 at 8° from [10−1], with a harmonic mean of 11.5. Their density-of-states mass, with all bands and valleys, is 10.0 mₑ. At the edge's own wavevector, the next band lies 0.30 eV higher. Among the states within 0.1 eV of the edge, that vertical distance falls to about 0.09 eV.", "Holes, whose edge lies at the zone-boundary point k = (0, 0.5, −0.5): 12.5 mₑ at 12° from b, 25.4 at 20° from the normal to the bc plane and 160 at 2° from the normal to the ab plane, with a harmonic mean of 23.8. Their density-of-states mass, with all bands and valleys, is 15.7 mₑ. At the edge's own wavevector, the next band lies 0.10 eV lower. Among the states within 0.1 eV of the edge, that vertical distance falls to zero.", "HSE06 puts the valence top at zone-boundary point k = (0.5, −0.5, 0), so the holes' masses may differ from these."], "on_the_method": {"known_error": "We have no test on crystals of molecules or on bands as narrow as its electrons' and holes', whose masses depend strongly on the functional, and whose real carriers often hop as small polarons."}}, "run_times": {"this_property": ["r²SCAN+rVV10 single point with band energies, 6 runs (52 atoms, 3×3×3 k-mesh): from 10 s (bands at 1 k-point) to 64 s (bands at 320 k-points) on 16 vCPUs, summing to 2.6 min.", "BoltzTraP2, band interpolation and Boltzmann transport (52 atoms, 9 bands, 372 irreducible k-points): 7 s on 4 vCPUs (AMD EPYC).", "Together these used 42 vCPU-minutes."]}}